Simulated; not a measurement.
{"formula": "SiO2", "space_group": "C2/c", "property": "shifts of the vibrations at Γ with pressure", "method": {"name": "harmonic modes at Γ, from force constants by perturbation theory in r²SCAN, in cells with 2% less and more volume, with the shape and atoms relaxed", "program": "The DFT code, with our own scripts for the modes and their slopes", "known_error": "In our tests on 14 insulators without moments, half of 62 measured slopes, all under 10 cm⁻¹ per GPa, were met within 0.4, and nine in ten within 1.1."}, "notes": ["A Grüneisen parameter is −d ln ν/d ln V, and a slope is that times the frequency over the bulk modulus, both at zero pressure and 0 K.", "In our tests, two codes' Grüneisen parameters differed by up to 0.15 for lines above 170 cm⁻¹, and mostly by up to 0.4 for those from 90 to 150, and none under 90 was compared. For a line near 90 cm⁻¹ that pressure softens fast, they were −5.9 and −4.4.", "Polar modes are taken at their transverse frequencies.", "The cell's angles change too, so the axes' changes needn't add up to the volume's.", "The remaining notes are on the crystal's structure and ground state.", "The gap in r²SCAN is typically 20 to 30% too narrow, by our tests."], "values": {"highest_mode_slope_cm-1_per_GPa": -1.5, "highest_mode_gruneisen_parameter": -0.03, "least_gruneisen_parameter_of_modes_from_50_cm-1": -0.37, "modes": [{"frequency_cm-1": 64, "symmetry": "Bg", "allowed_in": "Raman", "gruneisen_parameter": 2.8, "slope_cm-1_per_GPa": 7.0, "kinetic_energy_and_motion": "O 71%, Si 29%"}, {"frequency_cm-1": 78, "symmetry": "Ag", "allowed_in": "Raman", "gruneisen_parameter": 3.2, "slope_cm-1_per_GPa": 9.8, "kinetic_energy_and_motion": "O 78%, Si 22%"}, {"frequency_cm-1": 132, "symmetry": "Bg", "allowed_in": "Raman", "gruneisen_parameter": 1.6, "slope_cm-1_per_GPa": 8.4, "kinetic_energy_and_motion": "O 64%, Si 36%"}, {"frequency_cm-1": 138, "symmetry": "Ag", "allowed_in": "Raman", "gruneisen_parameter": 2.8, "slope_cm-1_per_GPa": 15.4, "kinetic_energy_and_motion": "O 85%, Si 15%"}, {"frequency_cm-1": 143, "symmetry": "Bg", "allowed_in": "Raman", "gruneisen_parameter": 1.1, "slope_cm-1_per_GPa": 6.6, "kinetic_energy_and_motion": "O 83%, Si 17%"}, {"frequency_cm-1": 166, "symmetry": "Bu", "allowed_in": "infrared", "gruneisen_parameter": 0.6, "slope_cm-1_per_GPa": 4.0, "kinetic_energy_and_motion": "O 97%"}, {"frequency_cm-1": 206, "symmetry": "Au", "allowed_in": "infrared", "gruneisen_parameter": 0.47, "slope_cm-1_per_GPa": 3.9, "kinetic_energy_and_motion": "O 93%"}, {"frequency_cm-1": 221, "symmetry": "Ag", "allowed_in": "Raman", "gruneisen_parameter": 2.3, "slope_cm-1_per_GPa": 20.3, "kinetic_energy_and_motion": "O 57%, Si 43%"}, {"frequency_cm-1": 258, "symmetry": "Au", "allowed_in": "infrared", "gruneisen_parameter": 1.69, "slope_cm-1_per_GPa": 17.4, "kinetic_energy_and_motion": "O 90%"}, {"frequency_cm-1": 265, "symmetry": "Ag", "allowed_in": "Raman", "gruneisen_parameter": 0.62, "slope_cm-1_per_GPa": 6.5, "kinetic_energy_and_motion": "O 81%, Si 19%"}, {"frequency_cm-1": 283, "symmetry": "Bu", "allowed_in": "infrared", "gruneisen_parameter": 0.37, "slope_cm-1_per_GPa": 4.2, "kinetic_energy_and_motion": "O 86%"}, {"frequency_cm-1": 287, "symmetry": "Bg", "allowed_in": "Raman", "gruneisen_parameter": 0.08, "slope_cm-1_per_GPa": 0.9, "kinetic_energy_and_motion": "O 63%, Si 37%"}, {"frequency_cm-1": 289, "symmetry": "Au", "allowed_in": "infrared", "gruneisen_parameter": 0.21, "slope_cm-1_per_GPa": 2.4, "kinetic_energy_and_motion": "O 77%, Si 23%"}, {"frequency_cm-1": 296, "symmetry": "Au", "allowed_in": "infrared", "gruneisen_parameter": 0.47, "slope_cm-1_per_GPa": 5.5, "kinetic_energy_and_motion": "O 83%, Si 17%"}, {"frequency_cm-1": 317, "symmetry": "Ag", "allowed_in": "Raman", "gruneisen_parameter": 0.26, "slope_cm-1_per_GPa": 3.3, "kinetic_energy_and_motion": "O 78%, Si 22%"}, {"frequency_cm-1": 337, "symmetry": "Bu", "allowed_in": "infrared", "gruneisen_parameter": -0.37, "slope_cm-1_per_GPa": -5.0, "kinetic_energy_and_motion": "O 93%"}, {"frequency_cm-1": 369, "symmetry": "Bg", "allowed_in": "Raman", "gruneisen_parameter": -0.21, "slope_cm-1_per_GPa": -3.0, "kinetic_energy_and_motion": "O 73%, Si 27%"}, {"frequency_cm-1": 373, "symmetry": "Ag", "allowed_in": "Raman", "gruneisen_parameter": -0.13, "slope_cm-1_per_GPa": -2.0, "kinetic_energy_and_motion": "O 59%, Si 41%"}, {"frequency_cm-1": 379, "symmetry": "Au", "allowed_in": "infrared", "gruneisen_parameter": 0.1, "slope_cm-1_per_GPa": 1.6, "kinetic_energy_and_motion": "O 83%, Si 17%"}, {"frequency_cm-1": 393, "symmetry": "Bg", "allowed_in": "Raman", "gruneisen_parameter": -0.1, "slope_cm-1_per_GPa": -1.5, "kinetic_energy_and_motion": "O 69%, Si 31%"}, {"frequency_cm-1": 413, "symmetry": "Bu", "allowed_in": "infrared", "gruneisen_parameter": -0.15, "slope_cm-1_per_GPa": -2.5, "kinetic_energy_and_motion": "O 66%, Si 34%"}, {"frequency_cm-1": 415, "symmetry": "Au", "allowed_in": "infrared", "gruneisen_parameter": 0.4, "slope_cm-1_per_GPa": 6.7, "kinetic_energy_and_motion": "O 59%, Si 41%"}, {"frequency_cm-1": 430, "symmetry": "Bg", "allowed_in": "Raman", "gruneisen_parameter": 0.22, "slope_cm-1_per_GPa": 3.8, "kinetic_energy_and_motion": "O 88%"}, {"frequency_cm-1": 439, "symmetry": "Bu", "allowed_in": "infrared", "gruneisen_parameter": 0.41, "slope_cm-1_per_GPa": 7.1, "kinetic_energy_and_motion": "O 75%, Si 25%"}, {"frequency_cm-1": 449, "symmetry": "Ag", "allowed_in": "Raman", "gruneisen_parameter": 0.42, "slope_cm-1_per_GPa": 7.5, "kinetic_energy_and_motion": "O 90%"}, {"frequency_cm-1": 478, "symmetry": "Bu", "allowed_in": "infrared", "gruneisen_parameter": 0.5, "slope_cm-1_per_GPa": 9.6, "kinetic_energy_and_motion": "O 80%, Si 20%"}, {"frequency_cm-1": 495, "symmetry": "Bg", "allowed_in": "Raman", "gruneisen_parameter": 0.36, "slope_cm-1_per_GPa": 7.0, "kinetic_energy_and_motion": "O 89%"}, {"frequency_cm-1": 500, "symmetry": "Ag", "allowed_in": "Raman", "gruneisen_parameter": 0.4, "slope_cm-1_per_GPa": 8.0, "kinetic_energy_and_motion": "O 84%, Si 16%"}, {"frequency_cm-1": 547, "symmetry": "Au", "allowed_in": "infrared", "gruneisen_parameter": 0.44, "slope_cm-1_per_GPa": 9.6, "kinetic_energy_and_motion": "O 65%, Si 35%"}, {"frequency_cm-1": 611, "symmetry": "Au", "allowed_in": "infrared", "gruneisen_parameter": 0.16, "slope_cm-1_per_GPa": 3.8, "kinetic_energy_and_motion": "Si 53%, O 47%"}, {"frequency_cm-1": 691, "symmetry": "Ag", "allowed_in": "Raman", "gruneisen_parameter": 0.37, "slope_cm-1_per_GPa": 10.2, "kinetic_energy_and_motion": "Si 71%, O 29%"}, {"frequency_cm-1": 698, "symmetry": "Bu", "allowed_in": "infrared", "gruneisen_parameter": 0.24, "slope_cm-1_per_GPa": 6.6, "kinetic_energy_and_motion": "Si 73%, O 27%"}, {"frequency_cm-1": 705, "symmetry": "Bg", "allowed_in": "Raman", "gruneisen_parameter": 0.14, "slope_cm-1_per_GPa": 3.9, "kinetic_energy_and_motion": "Si 76%, O 24%"}, {"frequency_cm-1": 777, "symmetry": "Bu", "allowed_in": "infrared", "gruneisen_parameter": 0.04, "slope_cm-1_per_GPa": 1.3, "kinetic_energy_and_motion": "Si 88%; stretches Si–O"}, {"frequency_cm-1": 791, "symmetry": "Ag", "allowed_in": "Raman", "gruneisen_parameter": 0.2, "slope_cm-1_per_GPa": 6.4, "kinetic_energy_and_motion": "Si 79%, O 21%; stretches Si–O"}, {"frequency_cm-1": 799, "symmetry": "Bu", "allowed_in": "infrared", "gruneisen_parameter": 0.32, "slope_cm-1_per_GPa": 10.2, "kinetic_energy_and_motion": "Si 79%, O 21%; stretches Si–O"}, {"frequency_cm-1": 800, "symmetry": "Au", "allowed_in": "infrared", "gruneisen_parameter": 0.29, "slope_cm-1_per_GPa": 9.3, "kinetic_energy_and_motion": "Si 85%, O 15%; stretches Si–O"}, {"frequency_cm-1": 801, "symmetry": "Bg", "allowed_in": "Raman", "gruneisen_parameter": 0.35, "slope_cm-1_per_GPa": 11.0, "kinetic_energy_and_motion": "Si 76%, O 24%; stretches Si–O"}, {"frequency_cm-1": 840, "symmetry": "Bg", "allowed_in": "Raman", "gruneisen_parameter": 0.34, "slope_cm-1_per_GPa": 11.3, "kinetic_energy_and_motion": "Si 81%, O 19%"}, {"frequency_cm-1": 1065, "symmetry": "Au", "allowed_in": "infrared", "gruneisen_parameter": -0.08, "slope_cm-1_per_GPa": -3.5, "kinetic_energy_and_motion": "O 76%, Si 24%; stretches Si–O"}, {"frequency_cm-1": 1065, "symmetry": "Ag", "allowed_in": "Raman", "gruneisen_parameter": -0.08, "slope_cm-1_per_GPa": -3.5, "kinetic_energy_and_motion": "O 76%, Si 24%; stretches Si–O"}, {"frequency_cm-1": 1070, "symmetry": "Bg", "allowed_in": "Raman", "gruneisen_parameter": 0.0, "slope_cm-1_per_GPa": 0.2, "kinetic_energy_and_motion": "O 75%, Si 25%; stretches Si–O"}, {"frequency_cm-1": 1073, "symmetry": "Bu", "allowed_in": "infrared", "gruneisen_parameter": -0.02, "slope_cm-1_per_GPa": -0.8, "kinetic_energy_and_motion": "O 76%, Si 24%; stretches Si–O"}, {"frequency_cm-1": 1082, "symmetry": "Bu", "allowed_in": "infrared", "gruneisen_parameter": 0.03, "slope_cm-1_per_GPa": 1.3, "kinetic_energy_and_motion": "O 76%, Si 24%; stretches Si–O"}, {"frequency_cm-1": 1085, "symmetry": "Bg", "allowed_in": "Raman", "gruneisen_parameter": 0.04, "slope_cm-1_per_GPa": 1.8, "kinetic_energy_and_motion": "O 76%, Si 24%; stretches Si–O"}, {"frequency_cm-1": 1088, "symmetry": "Ag", "allowed_in": "Raman", "gruneisen_parameter": 0.03, "slope_cm-1_per_GPa": 1.5, "kinetic_energy_and_motion": "O 78%, Si 22%; stretches Si–O"}, {"frequency_cm-1": 1158, "symmetry": "Bu", "allowed_in": "infrared", "gruneisen_parameter": -0.14, "slope_cm-1_per_GPa": -6.4, "kinetic_energy_and_motion": "O 85%; stretches Si–O"}, {"frequency_cm-1": 1171, "symmetry": "Au", "allowed_in": "infrared", "gruneisen_parameter": -0.08, "slope_cm-1_per_GPa": -3.9, "kinetic_energy_and_motion": "O 78%, Si 22%; stretches Si–O"}, {"frequency_cm-1": 1172, "symmetry": "Ag", "allowed_in": "Raman", "gruneisen_parameter": -0.06, "slope_cm-1_per_GPa": -2.8, "kinetic_energy_and_motion": "O 86%; stretches Si–O"}, {"frequency_cm-1": 1173, "symmetry": "Bg", "allowed_in": "Raman", "gruneisen_parameter": -0.13, "slope_cm-1_per_GPa": -6.0, "kinetic_energy_and_motion": "O 82%, Si 18%; stretches Si–O"}, {"frequency_cm-1": 1199, "symmetry": "Au", "allowed_in": "infrared", "gruneisen_parameter": -0.03, "slope_cm-1_per_GPa": -1.5, "kinetic_energy_and_motion": "O 80%, Si 20%; stretches Si–O"}], "bulk_modulus_GPa": 25, "percent_change_of_axes_for_1_percent_of_volume": {"a": 0.24, "b": 0.42, "c": 0.37}}, "measured": ["Measured on SiO2 (amorphous, fused quartz): bulk modulus 36.4 GPa (ultrasonic).", "Measured on SiO2 (amorphous): bulk modulus 38 GPa (293 K)."], "structure": {"cell": {"a": 13.786, "b": 4.867, "c": 8.708, "beta": 128.84}, "sites": [["Si", "4e", 0, 0.0317, 0.25], ["Si", "8f", 0.1666, 0.2518, 0.1533], ["O", "8f", 0.0638, 0.2249, 0.1853], ["O", "8f", 0.1059, 0.1607, 0.9315], ["O", "8f", 0.2121, 0.4331, 0.6867]], "relaxed_in": "r²SCAN", "starting_structure": "a measured one from the Crystallography Open Database"}, "ground_state": {"method": "r²SCAN", "program": "dft", "energy_above_hull_meV_per_atom": 0, "magnetic_order": "none"}, "notes_on_the_results": {"notes": ["A separate calculation of its harmonic spectrum, by frozen waves, found no imaginary mode at its own wavevectors."]}, "run_times": {"this_property": ["r²SCAN relaxation in a fixed cell, 9 runs (18 atoms, 192 k-points): from 13 s (3 steps) to 21 s (5 steps) on 16 vCPUs (AMD EPYC), summing to 2.5 min.", "r²SCAN DFPT Γ-point phonons with their ground state, 3 runs (18 atoms, 45 k-points): 19 to 22 s each on 16 vCPUs (AMD EPYC), summing to 61 s.", "Together these used 57 vCPU-minutes."]}}